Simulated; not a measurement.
{"formula": "CaScAu4", "space_group": "P4/mmm", "property": "orbital make-up of the electronic states", "method": {"name": "r²SCAN, with Löwdin's projections of the states", "program": "our DFT code", "known_error": "In our tests on 61 crystals, our DFT code and VASP agreed within 0.05 eV on a centre and 1 point on a share nine times in ten, but another choice of orbitals often changes a share by 10 to 60% of itself, and typically moves a centre by 0.1 eV, or by 0.3 for an early metal's d and 0.7 for a metal's p."}, "notes": ["Our DFT code projects the states on free atoms' orbitals, made orthogonal by Löwdin's method, and our own script averages over energy, so counts and shares are approximate.", "A shell's centre is the mean energy of the middle 80% of its filled states, over all its element's atoms, and its marks are the means around their 10% and 90% points. Its count includes its share of the bonds, so a formally empty shell has one too.", "Energies are from the Fermi level, and states are counted down to −12 eV, or −17 for Sc 3d. A shell may have gaps between its marks, so its centre is a mean and needn't be a level. Weight in a distant band can pull a mark far out, and the centre too.", "Densities of states are of both spins, and are converged to about 5%, except beside narrow peaks and in dips. Those at the Fermi level are averaged over about 0.1 eV, so beside a steep edge they take in its tail.", "The empty d shell of Ca is projected on for the shares, and not for the counts.", "The d shells of Ca and Sc are wide enough to take in part of the neighbours' states, so their weight in the filled states and at the Fermi level can be too high.", "These states are calculated without spin–orbit coupling, which would split Au 5d."], "caution": "Some of these results are doubtful; see the notes after them.", "structure": {"cell": {"a": 3.627, "c": 8.978}, "sites": [["Ca", "1a", 0, 0, 0], ["Sc", "1d", 0.5, 0.5, 0.5], ["Au", "2g", 0, 0, 0.3424], ["Au", "2h", 0.5, 0.5, 0.1761]], "relaxed_in": "r²SCAN", "starting_structure": "a calculated one from the Alexandria database"}, "values": {"filled_shells": {"Sc 3d": {"electrons_per_atom": 1.9, "centre_eV": -2.64, "lower_mark_eV": -5.9, "upper_mark_eV": -0.2}, "Au 5d": {"electrons_per_atom": 9.7, "centre_eV": -4.55, "lower_mark_eV": -5.8, "upper_mark_eV": -3.2}}, "states_at_the_fermi_level_per_eV_per_atom": 0.45, "mean_states_per_eV_per_atom_in_ranges_from_the_fermi_level": {"−1.5 to 0 eV": 0.32, "−0.3 to 0 eV": 0.48, "0 to 0.3 eV": 0.41, "0 to 1.5 eV": 0.41}, "shares_at_the_fermi_level_percent": {"Sc 3d": 33, "Ca 3d": 17, "Au 5d": 6, "the rest": 45}, "states_at_the_fermi_level_per_eV_per_atom_of_its_element": {"Ca 3d": 0.46, "Sc 3d": 0.88, "Au 5d": 0.038}}, "ground_state": {"method": "r²SCAN", "program": "our DFT code", "energy_above_hull_meV_per_atom": 68, "magnetic_order": "none"}, "notes_on_the_results": {"notes": ["Within 1.5 eV of the Fermi level the density of states, per eV and atom and averaged over about 0.1 eV, is highest (0.59) at the upper end of that range. Within 1.5 eV of the Fermi level it is lowest (0.15) at the lower end of that range.", "The rest of the states lies in shells that aren't named, such as most elements' outer s, or in no orbital, as between the atoms. At the Fermi level it is so large that the named shells are a poor description. Most metals' empty p shells aren't projected on, so their neighbours' counts and shares take in part of that weight."]}, "run_times": {"this_property": ["Our DFT code, r²SCAN single point with density of states, 2 runs (6 atoms, 400 k-points, 2,592-point k-mesh for the density of states): 42 to 43 s each on 4 vCPUs (AMD EPYC).", "Of these, the runs added for the analysis of the shells (methods run: r²SCAN) used 2.8 vCPU-minutes.", "Of these, the runs added for the analysis of the Fermi level (methods run: r²SCAN) used 2.9 vCPU-minutes.", "A calculation may also rest on runs that weren't added for it."]}}